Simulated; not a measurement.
{"formula": "Mo3Cr2MnB4", "space_group": "Amm2", "property": "surface energy and work function", "of": {"face": "(1 1 3)", "terminations": ["half a plane of Cr, with MoB2 at 0.70 Å beneath it as cut", "half a plane of Cr, with MoB at 0.65 Å beneath it as cut"]}, "method": {"name": "r²SCAN on a slab", "program": "dft", "known_error": "In our r²SCAN tests on four faces of Fe and Ni, work functions were 0.25 to 1.0 eV too low, and Fe's mean surface energy matched measurement; other magnets' are untested."}, "notes": ["The surface stress is rough: in our test on one face of a metal, it went from 0.8 to 1.9 N/m with the mesh and the thickness.", "The moments are sizes, for each element's outermost atoms, however deep those lie. Each is within a sphere whose radius is about 0.4 of its atom's shortest bond, so a change in that bond at the face changes the value by that alone.", "The cut leaves half of one plane on each side, and a face that ends in a whole plane can have very different values.", "The slab's two sides differ, so its energy and stress are their means, and any pair of numbers is in the order of the terminations.", "The slab is bare and stoichiometric. A learned potential (PET-OMat) chose its cut and starting positions, from which r²SCAN relaxed it, with its middle held. A reconstruction may have been missed, and no other thickness was tried.", "The remaining notes are on the crystal's structure and ground state.", "r²SCAN puts the magnetic metals Cr, Fe and Co too low in energy beside many of their compounds, so one that has been made can seem unstable, most of all where that element is among its competing phases.", "r²SCAN can give a metal moments that are too large, or that the real one lacks, and can choose the wrong order."], "caution": "Some of these results are doubtful; see the notes after them.", "structure": {"cell": {"a": 3.097, "b": 8.17, "c": 8.089}, "sites": [["Mo", "2a", 0, 0, 0], ["Mo", "4d", 0, 0.1778, 0.3254], ["Cr", "4e", 0.5, 0.2487, 0.5749], ["Mn", "2a", 0, 0, 0.6487], ["B", "2b", 0.5, 0, 0.2115], ["B", "2b", 0.5, 0, 0.4461], ["B", "4e", 0.5, 0.1124, 0.8188]], "relaxed_in": "r²SCAN", "starting_structure": "a calculated one, made by putting other elements into a structure from the Materials Project or the Crystallography Open Database and relaxing it with the learned potential PET-OMat", "slab": {"atoms": 120, "thickness_A": 11.8, "surface_cell": {"a": 8.74, "b": 12.32, "gamma": 105.5}}}, "values": {"mean_surface_energy_J_per_m2": 2.87, "work_function_eV": [4.39, 4.26], "mean_tensile_surface_stress_averaged_over_directions_N_per_m": 2.2, "outer_atoms_move_out_from_slab_middle_A": [{"Cr": 0.06}, {"Cr": 0.08}], "moment_within_spheres_of_topmost_atoms_μB": [{"Cr": 3.28, "Mn": 3.18}, {"Cr": 3.4, "Mn": {"least": 2.87, "greatest": 3.25}}], "their_moment_within_spheres_in_the_crystal_μB": [{"Cr": 0.32, "Mn": 2.79}, {"Cr": 0.32, "Mn": 2.79}]}, "ground_state": {"method": "r²SCAN", "program": "dft", "energy_above_hull_meV_per_atom": 59, "magnetic_order": "antiferromagnetic"}, "notes_on_the_results": {"notes": ["The slab was started in the crystal's magnetic order, and no other was tried, but the spins of some Cr atoms near a face turned over.", "The cut breaks 17.4 Mo–B (2.31 to 2.34 Å), 15.4 Mo–Cr (2.61 to 2.64 Å), 11.6 Mo–Mo (2.99 to 3.10 Å), 7.7 Cr–B (2.27 to 2.36 Å), 7.7 Mo–Mn (2.84 to 3.00 Å), 5.8 Mn–B (2.25 to 2.27 Å), 3.9 Cr–Mn (2.62 Å) and 1.9 B–B (1.90 Å) bonds per nm², for the two new faces together.", "Another cut of this face gives 2.86 J/m², as the mean of its two sides."]}, "run_times": {"this_property": ["The learned potential PET-OMat, first guess at the structure, which DFT may not use (20 atoms): 8 s on 4 vCPUs (AMD EPYC).", "The learned potential PET-OMat, screening and relaxations of candidate slabs, 4 runs: from 49 s (at most 96 atoms, 1 face) to 2.9 min (at most 96 atoms, 8 faces) on 16 vCPUs (AMD EPYC), summing to 8.2 min.", "r²SCAN relaxation in a fixed cell, 7 runs (spin-polarised, cell with vacuum): from 3.2 min (40 atoms, 48 k-points, 5 steps) to 19 min (80 atoms, 30 k-points, 6 steps) on 16 vCPUs, summing to 68 min.", "r²SCAN single point, 2 runs (120 atoms, 35 k-points, spin-polarised, cell with vacuum): 9.8 to 16 min each on 32 vCPUs (Intel Xeon).", "r²SCAN single point, 9 runs (spin-polarised): from 32 s (20 atoms, 1,008 k-points) to 7.2 min (40 atoms, 126 k-points, cell with vacuum) on 16 vCPUs, summing to 33 min.", "Together these used 43 vCPU-hours.", "These runs were for 7 cuts of its faces together."]}}